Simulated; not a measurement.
{"formula": "PdF2", "space_group": "P4_2/mnm", "property": "dielectric response", "method": {"name": "r²SCAN finite displacements for the vibrations and the Born charges, by forces and Berry phases, and HSE06 perturbation theory for the electronic permittivity, at 0 K, in its magnetic order", "program": "dft", "known_error": "In our tests of this method on magnetic insulators in which HSE06 gave a value, most of them with a U, the electronic permittivity was typically 5% from the measured one (12 crystals, whose mean errors reached 10%), and the static one typically 7% (15, many measured at room temperature, whose mean errors reached 21%), but no tested crystal had a moment on a 4d or 5d metal."}, "notes": ["Perturbation theory here doesn't take r²SCAN with spin, so the electronic permittivity is HSE06's, on the same structure.", "The indices and the reflectance, at normal incidence, hold well below the gap and above the vibrations, and the polarisability is by Clausius and Mossotti's relation. A single permittivity is a mean over directions, and the single index and the reflectance follow from the mean electronic permittivity. The principal indices are listed lowest first, and the birefringence is their spread.", "Tensors have x along a and y in the plane of a and b, and a Born tensor is that of the atom at its site's listed position, with a row for each direction of the field.", "The listed frequencies are harmonic, at Γ and transverse, with each degenerate set given once. Stability away from Γ wasn't calculated.", "The remaining notes are on the crystal's structure and ground state.", "r²SCAN can choose the wrong magnetic order, or give one to a crystal that really has none."], "caution": "Some of these results are doubtful; see the notes after them.", "values": {"static_permittivity": 5.77, "electronic_permittivity": 3.3, "ionic_permittivity": 2.47, "refractive_index": 1.82, "principal_refractive_indices": [1.815, 1.815, 1.82], "birefringence": 0.005, "reflectance_below_the_gap": 0.084, "electronic_polarisability_Å3_per_formula_unit": 4.36, "static_permittivity_tensor": [[5.27, 0, 0], [0, 5.27, 0], [0, 0, 6.76]], "electronic_permittivity_tensor": [[3.29, 0, 0], [0, 3.29, 0], [0, 0, 3.31]], "born_charges_e": [{"site": "Pd", "mean": 2.4, "tensor": [[2.2, 0.36, 0], [0.36, 2.2, 0], [0, 0, 2.8]]}, {"site": "F", "mean": -1.2, "tensor": [[-1.1, -0.66, 0], [-0.66, -1.1, 0], [0, 0, -1.4]]}], "infrared_active_frequencies_cm-1": [178, 213, 308, 402], "permittivity_that_each_adds": [0.21, 0.13, 1.15, 0.98], "other_optical_frequencies_cm-1": [33, 107, 173, 275, 321, 373, 432], "highest_polar_longitudinal_frequency_cm-1": 486}, "structure": {"cell": {"a": 5.017, "c": 3.348}, "sites": [["Pd", "2a", 0, 0, 0], ["F", "4f", 0.303, 0.303, 0]], "relaxed_in": "r²SCAN", "starting_structure": "a measured one from the Crystallography Open Database"}, "ground_state": {"method": "r²SCAN", "program": "dft", "energy_above_hull_meV_per_atom": 0, "magnetic_order": "antiferromagnetic"}, "notes_on_the_results": {"notes": ["Of the 2.47 that the ions add to the mean permittivity, 1.15 comes from the vibration at 308 cm⁻¹ (kinetic energy 74% F and 26% Pd), 0.98 from that at 402 cm⁻¹ (85% F and 15% Pd) and 0.21 from that at 178 cm⁻¹ (71% F and 29% Pd). The polar vibrations' mean frequency, weighted by what each adds and taken over inverse squares, is 299 cm⁻¹.", "The lowest optical vibration's kinetic energy is 100% F, and the highest one's 100% F.", "Where the gap without exact exchange is narrow or closed, as it is here, HSE06's electronic permittivity can be far off.", "The structure's symmetry forbids piezoelectricity.", "For comparison, the crystal was relaxed again and calculated wholly in PBEsol, with a U of 3.5 eV on Pd. Its volume there is 0.6% smaller. That gives a mean electronic permittivity of 4.24 and a static one of 6.71, with the lowest vibration at 34 cm⁻¹. That relaxation, and any run in PBEsol with phonons or Berry phases, count in this record's times, but not in its values.", "The remaining notes are on the crystal's structure and ground state.", "Without a U, the gap in r²SCAN of a compound with moments on an open d shell can be several times too narrow."]}, "run_times": {"this_property": ["r²SCAN finite-difference Γ-point phonons with their ground state (6 atoms, 250 k-points, spin-polarised): 75 s on 16 vCPUs (AMD EPYC).", "r²SCAN single point with Berry-phase polarisation, 4 runs (6 atoms, 704 k-points, spin-polarised): 53 to 84 s each on 4 vCPUs (AMD EPYC), summing to 5.0 min.", "r²SCAN single point with Berry-phase polarisation, 2 runs (6 atoms, 704 k-points, spin-polarised): 36 to 47 s each on 16 vCPUs (AMD EPYC).", "HSE06 single point (6 atoms, 90 k-points, spin-polarised): 14 s on 16 vCPUs (AMD EPYC).", "HSE06 DFPT permittivity and Born charges with their ground state (6 atoms, 90 k-points, 360-point k-mesh for the field's response in a reduced basis, 768-point k-mesh for the sum of the electric susceptibility, 36-point k-mesh for the exact exchange in that response, spin-polarised): 15 min on 16 vCPUs (AMD EPYC).", "PBEsol+U single point, 2 runs (6 atoms, spin-polarised): 7 s (175 k-points) and 8 s (432 k-points) on 4 vCPUs (AMD EPYC).", "PBEsol+U relaxation (6 atoms, 175 k-points, spin-polarised, 4 steps): 11 s on 4 vCPUs (AMD EPYC).", "PBEsol+U single point with band energies, 2 runs (6 atoms, 432 k-points, spin-polarised): 11 s (bands at 22 k-points) and 18 s (bands at 113 k-points) on 4 vCPUs (AMD EPYC).", "PBEsol+U DFPT Γ-point phonons, permittivity and Born charges with their ground state (6 atoms, 160 k-points, 640-point k-mesh for the field's response in a reduced basis, 1,400-point k-mesh for the sum of the electric susceptibility, spin-polarised): 2.0 min on 16 vCPUs (AMD EPYC).", "Together these used 5.8 vCPU-hours."]}}